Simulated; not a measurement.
{"formula": "Sr2ZnSn2OS6", "space_group": "P-42_1m", "property": "an insulator's quasiparticle gap, with spin–orbit coupling", "method": {"name": "G₀W₀ with spin–orbit coupling, starting from the crystal as relaxed in r²SCAN", "program": "dft", "run_in": "G₀W₀ with spin–orbit coupling", "as_run": ["G₀W₀ from r²SCAN, by the DFT code, on the structure that r²SCAN relaxed in the DFT code, with the screening's full dependence on frequency and without phonons. Each band edge is then moved as spin–orbit coupling moves it in r²SCAN."], "by_quantity": ["band gap, least direct gap: G₀W₀ from r²SCAN, plus r²SCAN's shift by spin–orbit coupling"], "in_general": "One step of many-body perturbation theory corrects the band edges, usually r²SCAN's. With elements beyond Ni, each then moves as spin–orbit coupling moves it in r²SCAN. Excitons and phonons are left out. On 23 heavy-atom crystals it missed measured gaps by 0.2 eV on average and 0.9 at worst, mostly too wide. Beyond those, CsF's was 0.8 too narrow. Copper's filled d levels make gaps about 1 eV too narrow, probably partly because our basis is incomplete. The DFT code calculates the quasiparticle levels, and r²SCAN's with and without the coupling. Our own scripts extrapolate the first in plane waves and k-points, interpolate them onto the crystal's denser bands, and add the coupling's effect.", "caveats": ["No parameter was fitted to measurement, but r²SCAN is G₀W₀'s usual start here because it came nearest to measured gaps in tests, which may have included this crystal."]}, "notes": ["G₀W₀ from r²SCAN, by the DFT code, on the structure that r²SCAN relaxed in the DFT code, with the screening's full dependence on frequency and without phonons. Each band edge is then moved as spin–orbit coupling moves it in r²SCAN."], "values": {"band_gap_by_G₀W₀_plus_r²SCAN's_shift_by_spin–orbit_coupling_in_eV": 3.77, "least_direct_gap_by_G₀W₀_plus_r²SCAN's_shift_by_spin–orbit_coupling_in_eV": 3.77, "excess_of_the_least_direct_gap_over_the_band_gap_by_G₀W₀_plus_r²SCAN's_shift_by_spin–orbit_coupling_in_eV": 0}, "structure": {"cell": {"a": 9.702, "c": 6.367}, "sites": [["Sr", "4e", 0.1569, 0.6569, 0.4906], ["Zn", "2a", 0, 0, 0], ["Sn", "4e", 0.3669, 0.8669, 0.931], ["O", "2c", 0, 0.5, 0.2094], ["S", "4e", 0.3662, 0.8662, 0.2978], ["S", "8f", 0.0631, 0.1635, 0.2489]], "relaxed_in": "r²SCAN", "starting_structure": "a measured one from the Crystallography Open Database"}, "notes_on_the_results": {"notes": ["Band gap in G₀W₀, with spin–orbit coupling: 3.77 eV, direct, at Γ. Other k-points, in another valley or along a flat band, lie so near an edge in energy that whether the gap is direct is too close to tell. Taken at face value, the valence band is 0.01 eV lower at M than at Γ. Without the coupling the band gap is 3.78 eV. The steps and the error that follow are of that gap.", "In r²SCAN, G₀W₀'s two edge states lie 2.47 eV apart. With bare exact exchange in place of r²SCAN's exchange and correlation they would lie 9.4 eV apart, so screening takes back 5.7 eV. The quasiparticles' weights Z are 0.77 at the top and 0.81 at the bottom.", "Convergence: 12 k-points, with the screening and the empty bands cut off at 100 eV, give an unconverged 3.76 eV. Extrapolating the mesh, from 6 and 12 points, changes that by +0.01 eV. Extrapolating the basis, by runs with harder PAW files and cutoffs of up to 260 eV on a coarser mesh, and by a remainder that is fitted to higher cutoffs in small cells, changes it by +0.01 eV. The numerical error is about ±0.06 eV, mostly from the basis."], "on_the_method": {"caveats": ["The numerical error is about ±0.06 eV, mostly from the basis."], "uncertainty_of_the_calculation": {"band gap": "0.06 eV"}}}, "run_times": {"this_calculation": ["G₀W₀@r²SCAN quasiparticle energies with their ground state, 3 runs (24 atoms): from 2.0 min (12 k-points, 1,463 bands, 100 eV screening cutoff) to 3.0 min (2 k-points, 3,010 bands, 165 eV screening cutoff) on 16 vCPUs, summing to 7.7 min.", "G₀W₀@r²SCAN quasiparticle energies with their ground state, 2 runs (24 atoms, 2 k-points): 42 s (1,463 bands, 100 eV screening cutoff) and 92 s (1,590 bands, 105 eV screening cutoff) on 4 vCPUs (AMD EPYC).", "G₀W₀@r²SCAN quasiparticle energies with their ground state (24 atoms, 2 k-points, 5,831 bands, 260 eV screening cutoff): 2.0 min on 60 vCPUs (AMD EPYC).", "r²SCAN single point with band energies (24 atoms, 16 k-points, bands at 3 k-points): 15 s on 4 vCPUs (AMD EPYC).", "r²SCAN+SOC single point with band energies (24 atoms, 16 k-points, with a search for the band edges over many further k-points): 33 s on 16 vCPUs (AMD EPYC).", "Together these used 4.4 vCPU-hours."]}}